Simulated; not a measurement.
{"formula": "LaY2AlO", "space_group": "P4/mmm", "property": "electric field gradients and quadrupole couplings", "method": {"name": "r²SCAN", "program": "dft", "known_error": "In our tests on 74 crystals, 83 quadrupole couplings of various elements lay typically 10% from the measured ones, and within 25% four times in five, though small ones can be far off."}, "notes": ["The gradients are for atoms at rest. Vzz is the tensor's principal value of largest size. A coupling is the size of eQVzz/h, for the isotope's tabulated quadrupole moment Q (Stone, IAEA, INDC(NDS)-0833, 2021)."], "caution": "Some of these results are doubtful; see the notes after them.", "structure": {"cell": {"a": 4.762, "c": 4.998}, "sites": [["La", "1a", 0, 0, 0], ["Y", "2e", 0, 0.5, 0.5], ["Al", "1c", 0.5, 0.5, 0], ["O", "1b", 0, 0, 0.5]], "relaxed_in": "r²SCAN", "starting_structure": "a calculated one from the Alexandria database"}, "values": {"sites": {"La": {"Vzz_1e21_V_per_m2": -4.76, "asymmetry": 0.0, "isotope": "139La", "quadrupole_coupling_size_MHz": 23.7, "highest_NQR_line_MHz": 5.08}, "Y": {"Vzz_1e21_V_per_m2": -6.31, "asymmetry": 0.12}, "Al": {"Vzz_1e21_V_per_m2": 0.73, "asymmetry": 0.0, "Vzz_axis": "along c", "isotope": "27Al", "quadrupole_coupling_size_MHz": 2.59, "highest_NQR_line_MHz": 0.777}, "O": {"Vzz_1e21_V_per_m2": -1.55, "asymmetry": 0.0, "isotope": "17O", "quadrupole_coupling_size_MHz": 0.96, "highest_NQR_line_MHz": 0.288}}}, "ground_state": {"method": "r²SCAN", "program": "dft", "energy_above_hull_meV_per_atom": 58, "magnetic_order": "none"}, "notes_on_the_results": {"notes": ["By Löwdin's projections, Al's p orbital along the axis of Vzz holds 0.84 electrons, and the two across it 0.82 each on average. These counts move charge from anions to cations, so they compare only between sites with like neighbours, and to about 0.03 electron. In our tests an imbalance of under 0.2 electron followed the gradient poorly.", "At La, Y and O, a coarser mesh of k-points may change the gradient by up to a quarter, or by 0.04 × 10²¹ V/m² where it is small."]}, "run_times": {"this_property": ["r²SCAN single point with electric field gradients, 2 runs (5 atoms): 12 s (1,600 k-points) and 23 s (3,528 k-points) on 4 vCPUs (AMD EPYC).", "r²SCAN single point (5 atoms, 768 k-points): 9 s on 4 vCPUs (AMD EPYC).", "Together these used 2.9 vCPU-minutes."]}}